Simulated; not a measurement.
{"formula": "Ga3O3(PO4)", "space_group": "R3m", "property": "piezoelectric response", "method": {"name": "r²SCAN, from the Berry phases and stresses of strained cells, the Born charges and the vibrations at Γ, at 0 K", "program": "dft", "known_error": "In our tests of r²SCAN on three crystals like wurtzite, d₃₃ was 2 to 20% from the measured one, and a soft crystal's coefficients, or those whose electrons' and atoms' parts largely cancel, can be much further off."}, "notes": ["The coefficients are the independent ones of one domain, in Voigt's notation, with x along a and y in the plane of a and b. e is for a held strain, and d for a free crystal.", "The remaining notes are on the crystal's structure and ground state.", "The gap in r²SCAN is typically 20 to 30% too narrow, by our tests."], "values": {"largest_longitudinal_e_C_per_m2": 1.06, "largest_longitudinal_d_pC_per_N": 6.1, "largest_shear_d_pC_per_N": 11.2, "size_of_hydrostatic_d_pC_per_N": 2.2, "largest_longitudinal_g_mV_m_per_N": 68.4, "largest_thickness_coupling_k2_percent": 4.9, "largest_shear_thickness_coupling_k2_percent": 10.5, "largest_clamped_film_e31f_C_per_m2": 0.92, "largest_harvesting_figure_GPa": 9.7, "e_C_per_m2": {"e15": 0.56, "e22": 0.67, "e31": 0.41, "e33": 0.32}, "d_pC_per_N": {"d15": 7.1, "d22": 4.3, "d31": 1.1, "d33": 0.1}, "elastic_constants_GPa": {"C11": 251, "C12": 114, "C13": 136, "C33": 305, "C44": 66.4, "C14": -10.4}}, "structure": {"cell": {"a": 7.904, "c": 6.739}, "sites": [["Ga", "9b", 0.1299, 0.8701, 0], ["P", "3a", 0, 0, 0.5894], ["O", "3a", 0, 0, 0.8238], ["O", "9b", 0.207, 0.793, 0.772], ["O", "9b", 0.2265, 0.7735, 0.1965]], "relaxed_in": "r²SCAN", "starting_structure": "a measured one from the Crystallography Open Database"}, "ground_state": {"method": "r²SCAN", "program": "dft", "energy_above_hull_meV_per_atom": 0, "magnetic_order": "none"}, "notes_on_the_results": {"notes": ["The longitudinal e is largest in size along (x, y, z) = (0.00, 0.89, 0.45), at +1.06 C/m². Of that, −0.06 comes from the electrons with the atoms held, and +1.12 from the atoms' shifts.", "A plate's most nearly longitudinal thickness vibration has a coupling k² of up to 4.9%, with the plate's normal along (x, y, z) = (0.00, 0.90, 0.43). Along it, the static permittivity with the cell held is 9.1, and the stiffness against stretching is 272 GPa. A shear thickness vibration's k² is up to 10.5%, with the normal along a. Its motion is along (x, y, z) = (0.00, 0.75, −0.66), with an e of 0.87 C/m² in size and a stiffness at zero field of 78.1 GPa. The static permittivity along that normal is 9.4.", "In a film that its substrate holds in the plane, the transverse coefficient e₃₁,f, which is the charge on its faces for a stretch in the plane, is up to 0.92 C/m² in size, with the film's normal along (x, y, z) = (0.00, 0.97, 0.24). With that normal, e₃₁,f is −0.92 C/m² for a stretch along (x, y, z) = (1.00, 0.00, 0.00), against −0.64 for one across that. Of the −0.92, +0.08 comes from the electrons with the atoms held, and −1.00 from the atoms' shifts, to which the vibration at 253 cm⁻¹ (74% O and 26% Ga, by kinetic energy) gives −0.66. The harvesting figure e₃₁,f²/ε is up to 9.7 GPa, with the normal along (x, y, z) = (0.00, 0.96, 0.27), where the film's relative permittivity is 9.8.", "In size, the largest longitudinal d is 6.1 pC/N, along (x, y, z) = (0.00, 0.92, 0.38). The largest voltage coefficient g of a plate with electrodes on its faces, which is d over the free crystal's permittivity, both along its normal, is 68.4 mV m/N, along (x, y, z) = (0.00, 0.90, 0.43). The largest shear coefficient of any cut is 11.2 pC/N in size, with the field along a, and the shear in a plane that contains the field. The hydrostatic coefficient, which is the polarisation that an equal pressure on all sides gives, is 2.2 pC/N in size. For a field along the polar axis, in whichever sense gives the larger result, the least of the three principal strain coefficients is 0.1 pC/N. That is no further from zero than its error of 0.8 pC/N, so its sign isn't settled."]}, "run_times": {"this_property": ["r²SCAN DFPT Γ-point phonons, permittivity and Born charges with their ground state (11 atoms, 100 k-points, 100-point k-mesh for the density and further k-points of its own for the field's response): 19 s on 16 vCPUs (AMD EPYC).", "r²SCAN single point with Berry-phase polarisation, 5 runs (11 atoms, 5×5×5 k-mesh): 15 to 24 s each on 4 vCPUs (AMD EPYC), summing to 1.8 min.", "Together these used 12 vCPU-minutes."]}}